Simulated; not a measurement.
{"formula": "Rb4U3PuO12", "space_group": "I4/mmm", "property": "refractive index and optical absorption", "method": {"name": "r²SCAN+U by independent particles, moved to HSE06's gap, without excitons, local fields, phonons or spin–orbit coupling", "program": "dft", "known_error": "We have no test on magnets, and in our tests on 54 other crystals with direct gaps over 1.2 eV, it missed the refractive index measured below the gap by 3% on average."}, "notes": ["Spin–orbit coupling, which is left out, splits a partly filled f shell, and may change the gap and this spectrum markedly.", "The onsets share the error of HSE06's gap. We have no test on such magnets, and in our tests on four magnetic dioxides of actinides HSE06 missed the measured gap by 0.3 eV on average.", "The remaining notes are on the crystal's structure and ground state.", "A partly filled 5f shell has several states in r²SCAN, and a calculation can end in one that is up to 0.1 eV per atom above the lowest, with another gap and another ranking of the magnetic orders.", "The ground state's moments on uranium and plutonium are the spins alone, without the orbital moments that spin–orbit coupling brings. The real moments on uranium and plutonium, and their order, may be quite different, or they may vanish.", "r²SCAN puts the filled 5f levels of plutonium too high and the empty ones too low, so the real gap may be much wider than r²SCAN's, as it was by 1.5 to 2 eV in our tests of three dioxides.", "With spin–orbit coupling a gap in r²SCAN+U is usually too narrow, so it needn't be nearer the real one than the gap without.", "r²SCAN+U can choose the wrong magnetic order, or give one to a crystal that really has none.", "With a U, an order of the f orbitals can distort a crystal far more than it really does."], "caution": "Some of these results are doubtful; see the notes after them.", "values": {"refractive_index_at_long_wavelengths": 2.05, "electronic_permittivity": 4.22, "refractive_index_at_589_nm": 2.12, "birefringence_at_long_wavelengths": 0.003, "birefringence_at_589_nm": 0.005, "abbe_number": 21, "onset_of_direct_absorption_at_1_per_μm_eV": 3.15, "onset_above_band_gap_eV": 0.31, "onset_of_direct_absorption_at_10_per_μm_eV": 4.45, "direct_absorption_at_589_nm_per_μm": 0, "efficiency_of_an_ideal_solar_cell_0.5_μm_thick_by_direct_absorption_percent": 2.7}, "structure": {"cell": {"a": 8.671, "c": 8.68}, "sites": [["Rb", "8f", 0.25, 0.25, 0.25], ["U", "2a", 0, 0, 0], ["U", "4c", 0, 0.5, 0], ["Pu", "2b", 0, 0, 0.5], ["O", "4d", 0, 0.5, 0.25], ["O", "4e", 0, 0, 0.2363], ["O", "8i", 0.2439, 0, 0], ["O", "8j", 0.2437, 0.5, 0]], "relaxed_in": "r²SCAN+U (U = 1 eV on uranium)", "starting_structure": "a calculated one from the Alexandria database"}, "ground_state": {"method": "r²SCAN+U", "program": "dft", "energy_above_hull_meV_per_atom": 35, "magnetic_order": "antiferromagnetic"}, "notes_on_the_results": {"notes": ["Every transition is moved up by 1.55 eV, which makes the least direct gap 2.84 eV, as in HSE06. That is also its band gap. The calculated cell, of 40 atoms, is nearly 8 copies of a smaller one, whose bands it folds together, so the least direct gap here may be an indirect gap of that smaller cell.", "The transition across r²SCAN+U's least direct gap is forbidden or nearly so: its Kane energy 2|p|²/m is under 0.01 eV. The first transition at that point whose mean Kane energy is 1 eV or more lies 1.97 eV higher.", "Direct absorption that is under 1 per μm, but can still matter in a thick piece, begins at the least direct gap of 2.84 eV.", "Some polarisation reaches 1 per μm at 3.13 eV, and at 3.22 eV all of them do, a spread of 0.09 eV. By axis, it is first reached at 3.15 eV across c and 3.14 eV along c. In between, the strongest absorption falls back to 1.6 per μm, at 3.19 eV.", "Up to 10 eV, the mean ε₂, smoothed by 0.1 eV, has peaks of 0.56 at 3.6 eV and 5.7 at 7.2 eV.", "Sunlight (AM1.5G) offers 2.8 mA/cm² above the band gap of 2.84 eV, of which a film 500 nm thick on a mirror, with no reflection at its front, absorbs 1.1. With only the radiative loss of a perfect absorber with that gap, a film's efficiency would be 2.7%. That is as uncertain as the absorption near the edge.", "The shift exceeds the gap that it corrects, so the strength of the absorption near the edge is uncertain. Where that absorption is strong, the index is uncertain too, even at long wavelengths. In a magnet one shift for all transitions is crude, and those within an ion's own shell, which colour many such crystals, are missing. With uranium and Pu, spin–orbit coupling could lower the edge by anything from almost nothing to about 1.2 eV, and no value from this spectrum is corrected for that. If p, d or f levels of uranium and Pu form a band edge, spin–orbit coupling mixes them, which can brighten a weak or forbidden transition, though not one that parity forbids, and can shrink the spread between polarisations. r²SCAN+U misplaces the f levels of uranium and Pu, so the transitions from or to them are unreliable.", "The order of its spins splits polarisations that the given structure makes alike, so the spread of the onsets is unsure, and the birefringence may owe something to that order.", "The remaining notes are on the crystal's structure and ground state.", "The crystal's relaxation began in space group Im-3m with 20 atoms in the primitive cell, and didn't keep that symmetry.", "The ground state's band edges weren't searched for again with spin–orbit coupling, so its gap with that may be too wide."]}, "run_times": {"this_property": ["HSE06 single point with band energies, 2 runs (40 atoms, 3×3×3 k-mesh, bands at 9 k-points, spin-polarised): 27 to 28 min each on 32 vCPUs (Intel Xeon).", "PBEsol+U single point, 2 runs (40 atoms, 4 k-points, spin-polarised): 62 to 90 s each on 4 vCPUs (Intel Xeon).", "PBEsol+U search for the lowest filling of the orbitals (40 atoms, 4 k-points, spin-polarised, light settings): 16 min on 4 vCPUs (Intel Xeon).", "r²SCAN+U single point with independent-particle optics, 2 runs (40 atoms, 54 k-points, spin-polarised): 3.5 min (1 k-point for the optics, 149 empty bands) and 67 min (229 empty bands, k·p interpolation between the k-points) on 16 vCPUs (Intel Xeon).", "Together these used 49 vCPU-hours."]}}